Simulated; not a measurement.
{"property": "core-level binding energies and their shifts (XPS)", "surface": "hydroxylated monoclinic HfO₂(-111), with 2.3 terminal OH and 2.3 bridging OH per nm²", "species": "What this step leaves on the surface.", "step": "First ligand exchange, on hydroxylated monoclinic HfO₂(-111), with 2.3 terminal OH and 2.3 bridging OH per nm²: VOCl₃ binds at O–H and loses Cl as HCl", "equation": "O–H* + VOCl₃ → O–VOCl₂* + HCl", "notation": "A star marks what is bound to the surface.", "molecules": ["VOCl₃, trichlorooxovanadium", "HCl, hydrogen chloride"], "structure_from": "r²SCAN+rVV10 in our DFT code relaxed it, after a search with a learned potential. In that functional the step's energy is -1.89 eV, where a negative one is downhill. That doesn't show that the step occurs, and the product may have lower forms.", "series": ["Core levels after a step on several surfaces: VOCl₃ binds at X–H and loses Cl as HCl, changing the surface", "Core levels after a step on hydroxylated monoclinic HfO₂(-111), with 2.3 terminal OH and 2.3 bridging OH per nm²: MOCl₃ binds at O–H and loses Cl as HCl, changing the central atom M", "Core levels after a step on hydroxylated monoclinic HfO₂(-111), with 2.3 terminal OH and 2.3 bridging OH per nm²: VOL₃ binds at O–H and loses L as HL, changing the ligand L", "Core levels after a step on hydroxylated monoclinic HfO₂(-111), with 2.3 terminal OH and 2.3 bridging OH per nm²: a precursor of V binds at O–H and loses Cl as HCl, changing the rest of the precursor"], "slab": "The slab was cut from the bulk crystal, with 3 trilayers, of which the lowest is held. Water was split on it, at places that were sought with the learned potential PET-MAD and ranked in r²SCAN+rVV10. Its back has the same ending, which is held too. Here its cell has 79 O, 36 Hf, 11 H, V and 2 Cl in all, on 1.31 nm², which makes 0.76 of the added species per nm². A terminal OH can lean over to bridge two Hf at almost no change of energy, so an adsorbate can move it. On the like face of ZrO₂ every OH is bridging.", "definition": "A binding energy is the energy that takes one electron out of that atom's core shell, with the other electrons relaxed and the nuclei held, as in the main line of an X-ray photoelectron spectrum (XPS). It counts from the clean face's vacuum level, with the substrate's own lines held where they are on the clean face, as spectra are aligned in practice. A measured spectrum counts from the sample's Fermi level, and so lies several eV lower, so it's the distances between the lines here, the substrate's included, that compare with one. A shift is this line less the other, so that a positive one is a higher binding energy. Its initial-state part is the change in the depth of the shell's Kohn–Sham level without a hole, and its final-state part is the rest, which is negative where the hole is better screened. Satellites, multiplets and vibrations are left out.", "method": "Plane-wave PAW DFT in VASP 6.6.1, in r²SCAN, HSE06 and PBEsol, all on that one structure, with a cutoff of 450 eV, real-space projectors, Gaussian smearing of 0.05 eV, the Γ point, and the Coulomb kernel cut off across the vacuum. The PAW files are O, Hf_sv_GW, H, V_sv and Cl_GW. Each energy is the difference of two self-consistent total energies, with and without the hole (ΔSCF). The hole is spherical and has no spin, and the rest of the core is frozen. The runs have no spin. The electron leaves the slab. Our own classical correction turns the thin slab, with a hole in every cell, into a thick solid with one hole. It treats the hole as a charge in a layered dielectric (after Komsa and Pasquarello, Phys. Rev. Lett. 110, 095505, 2013), whose permittivity is the slab's own answer to a field in r²SCAN. With a hole the bands' fillings are held, with few or no empty bands, so VASP's warnings of too few bands and of their order are expected. The energy is minimised until a step gains under 3 meV, or for at most 16 steps (twice, if those still gain over 30), in PBEsol from the ground state's orbitals, and then in each other functional from the last one's. That aims at the state which grows out of the ground state, though where the hole pulls an empty level down, electrons can drift into it. Charges are Bader's, from critic2, and count the hole's own. They're only a rough guide to a shift, since a hole makes its atom's basin swell, and the border between two atoms of one element moves easily. So a species' gain of Bader electrons overstates what the hole draws from the slab, most of all where its atom is bonded to the surface. A bond here is a distance within about 0.4 Å of the sum of two covalent radii.", "scale": "The calculation gives only differences, so each functional is made to match one measured line of each element, which no shift depends on: V 2p3/2 at 512.1 eV from the Fermi level in vanadium (as given by the X-Ray Data Booklet), with HSE06 made to match r²SCAN on VOCl3 gas instead; Cl 2p3/2 at 207.39 eV in HCl gas (as given by Beach, 1985); O 1s at 539.9 eV in H2O gas (as given by Ozaki et al., 2016); Hf 4f7/2 at 14.2 eV from the Fermi level in hafnium (as given by the X-Ray Data Booklet), with HSE06 made to match r²SCAN on HfCl4 gas instead. ", "known_errors": "Our lab check was on OH, water and small molecules on oxides, half of them on TiO₂. r²SCAN missed 14 measured shifts between two lines of one element in one sample by 0.30 eV on average, or 11% of their mean size (HSE06 by 0.31 eV and PBEsol by 0.29 eV), and by 1.1 at most, and had the right sign in 14 of the 14 of 0.2 eV or more. It missed 4 distances between lines of unlike elements by 0.34 eV on average, or 0.16% (HSE06 by 0.26 eV and PBEsol by 0.53 eV), and by 0.5 at most. That met our own marks. It had no case like this one, with such a species on this sort of substrate, so these values' errors may be larger. A transition metal's own line in a compound is less sure: r²SCAN missed 6 measured shifts of Ti, Cr, Fe and Co between gases by 0.45 eV on average, or 18% (HSE06 by 0.30 eV). The scale of V and Hf is set in a metallic crystal, and carries over to other materials less well. On such scales r²SCAN's binding energies of gases were off from measurements by -0.1 to +0.1 eV for Sn, -1.2 to -0.3 eV for Ti, -1.1 to -0.3 eV for Cr, +0.3 to +0.4 eV for Fe and +0.2 to +0.9 eV for Co (at most 0.3%), and no other element was tested. A distance between such a line and another element's has that error too, and shifts between like compounds should be surer. On the molecules by which we chose the PAW files, r²SCAN's shifts differed on average from those of all-electron PySCF, whose whole core relaxes, by 0.21 eV for V (5%; 2 molecules; 0.01 eV in the final-state part alone), 0.09 eV for Cl (3%; 7 molecules; 0.03 eV in the final-state part alone), 0.03 eV for O (2%; 8 molecules; 0.05 eV in the final-state part alone) and 0.04 eV for Hf (2%; 3 molecules; 0.25 eV in the final-state part alone). In tests on a few insulators and semiconductors, a line moved by 0.03 eV on average and 0.16 at most with the holes twice as far apart, at the same coverage (21 holes, in PBEsol); by 0.03 eV on average and 0.10 at most with a thicker slab (9 holes, in PBEsol); by 0.01 eV on average and 0.08 at most with a finer k-mesh (15 holes, in PBEsol); by 0.03 eV on average and 0.13 at most with a cutoff of 600 eV and exact projectors (9 holes, in r²SCAN). Between our thin slabs of one compound, the distance of the substrate's own lines from each other varies by up to about 0.4 eV (0.7 in SrTiO₃). No shift of a surface species from a free molecule was checked against measurements, and such a one also has the error of the face's vacuum level. The lines are for this coverage, and include the field of the species in the other cells. In three PBEsol tests outside metals, a quarter of the coverage moved a line by 0.14 to 0.37 eV, or 14 to 27% of the species' change to the vacuum level. A line also depends on its structure: bonds 0.02 Å shorter moved one molecule's Hf 4f by 0.22 eV.", "substrate": {"about": "Its own lines are of a hole on one atom near the clean slab's middle, which is only 5 Å under its outermost atoms, moved by their initial-state shifts to the mean of that element's atoms there.", "binding_energy_eV": {"Hf 4f7/2": {"r²SCAN": 21.33, "HSE06": 21.31, "PBEsol": 20.97}, "O 1s": {"r²SCAN": 535.2, "HSE06": 535.2, "PBEsol": 535.35}}, "standard_deviation_of_those_atoms'_levels_in_r²SCAN_eV": {"Hf": 0.05, "O": 0.21}, "electronic_permittivity_in_the_slab's_middle_in_r²SCAN": 4.5, "change_of_the_vacuum_level_from_the_clean_face's_in_r²SCAN_eV": 0.59}, "lines": [{"line": "V 2p3/2", "atom": "V1", "which_is": "V in Cl2OV, bonded to O and 2 Cl, and to 2 O of the surface", "atoms_like_it_with_itself": 1, "bond_lengths_ang": {"O": [1.66], "Cl": [2.19, 2.35], "surface O": [1.68, 1.99]}, "height_over_the_clean_face's_outermost_heavy_atom_ang": 0.6, "doubt": "Its energy was slow to settle, probably as electrons drifted into a level that the hole pulls down. So every functional's value may include some or all of that transfer, and a measured line may be split, or lie higher. ", "binding_energy_eV": {"r²SCAN": 522.32, "HSE06": 522.54, "PBEsol": 521.78}, "shifts": [{"from": "free VOCl3's V bonded to O and 3 Cl", "eV": {"r²SCAN": -2.11, "HSE06": -1.89, "PBEsol": -2.14}, "initial-state_part_in_r²SCAN_eV": -0.37, "final-state_part_in_r²SCAN_eV": -1.74}], "in_r²SCAN": {"bader_charge_without_and_with_the_hole_e": [2.13, 1.8], "species'_gain_of_bader_electrons_with_the_hole": 0.67, "correction_for_the_hole's_images_already_included_eV": 2.56}}, {"line": "Cl 2p3/2", "atom": "Cl2", "which_is": "Cl in Cl2OV, bonded to V, and to Hf of the surface", "atoms_like_it_with_itself": 1, "bond_lengths_ang": {"V": [2.35], "surface Hf": [2.67]}, "height_over_the_clean_face's_outermost_heavy_atom_ang": 0.8, "binding_energy_eV": {"r²SCAN": 203.82, "HSE06": 203.88, "PBEsol": 203.82}, "shifts": [{"from": "free VOCl3's Cl bonded to V", "eV": {"r²SCAN": -2.42, "HSE06": -2.38, "PBEsol": -2.43}, "initial-state_part_in_r²SCAN_eV": -1.22, "final-state_part_in_r²SCAN_eV": -1.2}], "in_r²SCAN": {"bader_charge_without_and_with_the_hole_e": [-0.59, 0.05], "species'_gain_of_bader_electrons_with_the_hole": 0.26, "correction_for_the_hole's_images_already_included_eV": 2.59}}, {"line": "O 1s", "atom": "O3", "which_is": "O in Cl2OV, bonded to V, and to Hf of the surface", "atoms_like_it_with_itself": 1, "bond_lengths_ang": {"V": [1.66], "surface Hf": [2.15]}, "height_over_the_clean_face's_outermost_heavy_atom_ang": 0.4, "binding_energy_eV": {"r²SCAN": 535.79, "HSE06": 535.87, "PBEsol": 535.85}, "shifts": [{"from": "the substrate's own line", "eV": {"r²SCAN": 0.58, "HSE06": 0.67, "PBEsol": 0.5}, "initial-state_part_in_r²SCAN_eV": 0.92, "final-state_part_in_r²SCAN_eV": -0.34}, {"from": "free VOCl3's O bonded to V", "eV": {"r²SCAN": -2.68, "HSE06": -2.72, "PBEsol": -2.66}, "initial-state_part_in_r²SCAN_eV": -1.25, "final-state_part_in_r²SCAN_eV": -1.43}], "in_r²SCAN": {"bader_charge_without_and_with_the_hole_e": [-0.93, -0.62], "species'_gain_of_bader_electrons_with_the_hole": 0.4, "correction_for_the_hole's_images_already_included_eV": 2.59}}, {"line": "Cl 2p3/2", "atom": "Cl4", "which_is": "Cl in Cl2OV, bonded to V", "atoms_like_it_with_itself": 1, "bond_lengths_ang": {"V": [2.19]}, "height_over_the_clean_face's_outermost_heavy_atom_ang": 2.8, "binding_energy_eV": {"r²SCAN": 203.49, "HSE06": 203.56, "PBEsol": 203.53}, "shifts": [{"from": "free VOCl3's Cl bonded to V", "eV": {"r²SCAN": -2.74, "HSE06": -2.7, "PBEsol": -2.72}, "initial-state_part_in_r²SCAN_eV": -1.47, "final-state_part_in_r²SCAN_eV": -1.27}], "in_r²SCAN": {"bader_charge_without_and_with_the_hole_e": [-0.48, 0.12], "species'_gain_of_bader_electrons_with_the_hole": 0.34, "correction_for_the_hole's_images_already_included_eV": 2.8}}, {"line": "Hf 4f7/2", "atom": "Hf5", "which_is": "surface Hf bonded to 6 O, and to Cl of the species", "atoms_like_it_with_itself": 1, "bond_lengths_ang": {"O": [2.03, 2.08, 2.1, 2.11, 2.19, 2.27], "species Cl": [2.67]}, "height_over_the_clean_face's_outermost_heavy_atom_ang": -1.8, "binding_energy_eV": {"r²SCAN": 21.42, "HSE06": 21.41, "PBEsol": 21.04}, "shifts": [{"from": "the substrate's own line", "eV": {"r²SCAN": 0.09, "HSE06": 0.1, "PBEsol": 0.07}, "initial-state_part_in_r²SCAN_eV": 0.06, "final-state_part_in_r²SCAN_eV": 0.03}], "in_r²SCAN": {"bader_charge_without_and_with_the_hole_e": [2.63, 2.77], "correction_for_the_hole's_images_already_included_eV": 2.35}}, {"line": "O 1s", "atom": "O6", "which_is": "surface O bonded to 3 Hf, and to V of the species", "atoms_like_it_with_itself": 1, "bond_lengths_ang": {"Hf": [2.19, 2.25, 2.3], "species V": [1.99]}, "height_over_the_clean_face's_outermost_heavy_atom_ang": -1.3, "binding_energy_eV": {"r²SCAN": 535.36, "HSE06": 535.41, "PBEsol": 535.49}, "shifts": [{"from": "the substrate's own line", "eV": {"r²SCAN": 0.16, "HSE06": 0.22, "PBEsol": 0.14}, "initial-state_part_in_r²SCAN_eV": 0.31, "final-state_part_in_r²SCAN_eV": -0.15}], "in_r²SCAN": {"bader_charge_without_and_with_the_hole_e": [-1.28, -0.82], "correction_for_the_hole's_images_already_included_eV": 2.47}}, {"line": "Hf 4f7/2", "atom": "Hf7", "which_is": "surface Hf bonded to 6 O, and to O of the species", "atoms_like_it_with_itself": 1, "bond_lengths_ang": {"O": [2.01, 2.09, 2.15, 2.15, 2.2, 2.3], "species O": [2.15]}, "height_over_the_clean_face's_outermost_heavy_atom_ang": -1.6, "binding_energy_eV": {"r²SCAN": 21.44, "HSE06": 21.43, "PBEsol": 21.08}, "shifts": [{"from": "the substrate's own line", "eV": {"r²SCAN": 0.11, "HSE06": 0.13, "PBEsol": 0.11}, "initial-state_part_in_r²SCAN_eV": 0.02, "final-state_part_in_r²SCAN_eV": 0.09}], "in_r²SCAN": {"bader_charge_without_and_with_the_hole_e": [2.67, 2.83], "correction_for_the_hole's_images_already_included_eV": 2.38}}, {"line": "O 1s", "atom": "O8", "which_is": "surface O bonded to Hf, and to V of the species", "atoms_like_it_with_itself": 1, "bond_lengths_ang": {"Hf": [2.14], "species V": [1.68]}, "height_over_the_clean_face's_outermost_heavy_atom_ang": 0.1, "binding_energy_eV": {"r²SCAN": 535.87, "HSE06": 535.94, "PBEsol": 535.92}, "shifts": [{"from": "the substrate's own line", "eV": {"r²SCAN": 0.66, "HSE06": 0.75, "PBEsol": 0.57}, "initial-state_part_in_r²SCAN_eV": 0.98, "final-state_part_in_r²SCAN_eV": -0.32}], "in_r²SCAN": {"bader_charge_without_and_with_the_hole_e": [-0.99, -0.66], "correction_for_the_hole's_images_already_included_eV": 2.58}}], "agreement_of_the_functionals": {"shifts_whose_sign_they_agree_on": 8, "shifts_whose_sign_they_disagree_on": 0, "other_shifts_within_0.1_eV_of_zero_in_one_or_more": 1, "their_mean_span": "0.10 eV, or 7% of the shifts' mean size"}, "clean_face's_top_atoms'_binding_energies_in_r²SCAN_eV": ["O bonded to H and Hf, 0.0 Å deep: 535.96", "Hf bonded to 7 O, 1.9 Å deep: 21.28", "Hf bonded to 7 O, 2.2 Å deep: 21.59", "O bonded to H and 2 Hf, 0.6 Å deep: 536.22", "O bonded to 3 Hf, 1.3 Å deep: 534.75", "O bonded to 3 Hf, 1.2 Å deep: 535.15", "Hf bonded to 6 O, 1.9 Å deep: 21.52", "O bonded to 4 Hf, 2.8 Å deep: 535.51", "O bonded to 3 Hf, 2.0 Å deep: 534.75", "O bonded to 3 Hf, 1.7 Å deep: 535.11", "O bonded to 3 Hf, 3.2 Å deep: 535.19"], "structure": {"about": "In Å, with z along the outward normal. The atoms with lines are numbered, and the rest of the species and the slab's nearest atoms follow.", "cell_ang": [[11.87, 0.0, 0.0], [-4.945, 11.033, 0.0], [0.0, 0.0, 24.0]], "atoms": ["V1 0.00 0.00 0.00", "Cl2 1.14 -2.04 0.19", "O3 0.65 1.51 -0.20", "Cl4 -0.22 -0.10 2.18", "Hf5 0.94 -2.35 -2.46", "O6 0.47 -0.29 -1.91", "Hf7 1.44 1.78 -2.18", "O8 -1.60 -0.03 -0.52", "O 2.69 3.31 -2.59", "O 0.96 -2.51 -4.48", "O 2.04 -4.12 -2.59", "O 2.38 0.73 -3.72", "O 2.95 -1.72 -2.41", "O -0.33 -3.91 -1.81", "Hf -1.60 0.17 -2.64", "O -0.34 1.73 -3.39", "O 3.19 0.92 -1.27", "O 0.36 3.66 -1.84", "O -1.13 -1.82 -3.22", "H -2.65 -2.24 -0.66", "H 3.68 1.62 -0.79", "O -3.54 -0.39 -2.48", "O -2.68 1.99 -2.42", "O -3.16 -2.82 -1.24", "Hf 4.03 -3.54 -2.55", "Hf 4.14 -0.11 -2.85", "Hf 0.77 -5.72 -2.30", "Hf -2.09 -3.82 -2.86", "Hf 1.59 5.15 -2.57", "Hf -0.79 -1.70 -5.34", "Hf -1.43 3.59 -2.85", "O 3.76 -4.18 -0.64"]}, "run_times": ["the ground state of a slab in VASP, in PBEsol and then r²SCAN and then HSE06, with its answer to a field (129 atoms): 2,679 s on 16 vCPUs (Intel Xeon).", "a core hole of a slab in VASP, in PBEsol and then r²SCAN and then HSE06, 8 runs (129 atoms): 2,212 to 3,021 s each on 16 vCPUs (AMD EPYC, Intel Xeon)."]}